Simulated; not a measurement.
{"formula": "C15H13NO5S", "space_group": "P-1", "property": "band gap", "method": {"name": "HSE06, without phonons or spin–orbit coupling, but for the values that name the coupling", "program": "dft", "known_error": ""}, "notes": ["HSE06's band edges were sought on its k-mesh, at points where the ground state's bands lie at or near their edges, and where its own levels pointed to a narrower gap. So a place that symmetry doesn't fix is usually taken from those bands, and is only rough.", "Coordinates of k are in the reciprocal axes of the conventional cell."], "values": {"band_gap_eV": 2.35, "gap_type": "indirect", "valence_top_at": "near k = (0.03, −0.17, 0.42)", "conduction_bottom_at": "zone-boundary point k = (0.5, 0.5, 0.5)", "least_direct_gap_eV": 2.47, "least_direct_gap_at": "near k = (0.1, 0.3, 0.42)", "band_gap_with_spin_orbit_eV": 2.35}, "structure": {"cell": {"a": 6.631, "b": 6.965, "c": 15.347, "alpha": 86.95, "beta": 80.66, "gamma": 74.37}, "sites": [["C", "2i", 0.0152, 0.0114, 0.1833], ["C", "2i", 0.0344, 0.1755, 0.1287], ["C", "2i", 0.0967, 0.7689, 0.9371], ["C", "2i", 0.1276, 0.0957, 0.8272], ["C", "2i", 0.182, 0.2942, 0.1365], ["C", "2i", 0.2416, 0.8713, 0.9471], ["C", "2i", 0.2451, 0.336, 0.4508], ["C", "2i", 0.2558, 0.0376, 0.8931], ["C", "2i", 0.3077, 0.2551, 0.2127], ["C", "2i", 0.3133, 0.7427, 0.5749], ["C", "2i", 0.3527, 0.2655, 0.5211], ["C", "2i", 0.3577, 0.3686, 0.3692], ["C", "2i", 0.4095, 0.3088, 0.8601], ["C", "2i", 0.4223, 0.6694, 0.6444], ["C", "2i", 0.4279, 0.7712, 0.4932], ["H", "2i", 0.1122, 0.9634, 0.235], ["H", "2i", 0.0827, 0.6434, 0.9802], ["H", "2i", 0.0744, 0.3677, 0.4589], ["H", "2i", 0.139, 0.2217, 0.784], ["H", "2i", 0.1426, 0.7757, 0.5839], ["H", "2i", 0.2981, 0.1251, 0.2538], ["H", "2i", 0.2536, 0.4157, 0.8683], ["H", "2i", 0.2681, 0.2445, 0.5858], ["H", "2i", 0.3441, 0.8297, 0.9971], ["H", "2i", 0.3341, 0.6417, 0.7076], ["H", "2i", 0.4727, 0.2501, 0.1873], ["H", "2i", 0.4658, 0.2763, 0.7901], ["H", "2i", 0.521, 0.3685, 0.8877], ["O", "2i", 0.0185, 0.5096, 0.6832], ["O", "2i", 0.1245, 0.8469, 0.4281], ["O", "2i", 0.2036, 0.4318, 0.0857], ["O", "2i", 0.3999, 0.1297, 0.9086], ["O", "2i", 0.4154, 0.8799, 0.3493], ["N", "2i", 0.3143, 0.8379, 0.4188], ["S", "2i", 0.2089, 0.4755, 0.2825]], "relaxed_in": "r²SCAN+rVV10", "starting_structure": "a measured one from the Crystallography Open Database"}, "ground_state": {"method": "r²SCAN+rVV10", "program": "dft", "energy_above_hull_meV_per_atom": 349, "band_gap_eV": 1.62, "magnetic_order": "none"}, "notes_on_the_results": {"notes": ["Spin–orbit coupling doesn't change the gap in r²SCAN on this structure, and so is taken not to change HSE06's.", "The remaining notes are on the crystal's structure and ground state.", "Its volume ends 7% smaller and its cell's b ends 6% shorter than in the measured structure from which it began. The calculation leaves out thermal and zero-point expansion."]}, "run_times": {"this_property": ["HSE06 single point with band energies (70 atoms, 18 k-points, bands at 8 k-points): 59 s on 32 vCPUs (Intel Xeon).", "r²SCAN single point, 2 runs (70 atoms): 9 s (18 k-points) and 41 s (72 k-points) on 16 vCPUs.", "r²SCAN single point with band energies, 2 runs (70 atoms, 18 k-points): 15 s (bands at 52 k-points) and 44 s (bands at 82 k-points) on 16 vCPUs.", "r²SCAN+SOC single point with band energies (70 atoms, 18 k-points, with a search for the band edges over many further k-points): 57 s on 16 vCPUs (Intel Xeon).", "Together these used 76 vCPU-minutes.", "Of these, the runs added for a study of the band edges with spin–orbit coupling (methods run: r²SCAN, r²SCAN+SOC) used 44 vCPU-minutes.", "A calculation may also rest on runs that weren't added for it."]}}